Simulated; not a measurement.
{"formula": "Al2SeS2", "space_group": "C2/m", "property": "refractive index and optical absorption", "method": {"name": "r²SCAN+rVV10 by independent particles, moved to HSE06's gap, without excitons, local fields, phonons or spin–orbit coupling", "program": "dft", "known_error": "In our tests on 54 crystals with direct gaps over 1.2 eV, it missed the refractive index measured below the gap by 3% on average, while Abbe numbers were about a quarter too high, and absorption near the edge was often only half the measured."}, "notes": ["Local fields would lower the index and the absorption most for light polarised perpendicular to its layers. In our tests on four layered semiconductors, that index less the one within the layers was 0.2 to 0.6 too high, so a large birefringence may be half the real one, and a small one many times too small or of the wrong sign.", "The onsets share the error of HSE06's gap. In our tests on 150 semiconductors to which it gave 1 to 4 eV, HSE06 missed the measured gap by 0.3 eV on average, and was up to about 1 eV too narrow in ionic ones.", "Coordinates of k are in the reciprocal axes of the conventional cell.", "The remaining notes are on the crystal's structure and ground state.", "The gap in r²SCAN+rVV10 is typically 20 to 30% too narrow, by our tests."], "values": {"refractive_index_at_long_wavelengths": 2.37, "electronic_permittivity": 5.6, "refractive_index_at_589_nm": 2.47, "refractive_index_at_589_nm_by_polarisation": {"at 23° from a": 2.41, "along b": 2.48, "at 20° from c": 2.53}, "birefringence_at_long_wavelengths": 0.105, "birefringence_at_589_nm": 0.123, "abbe_number": 17, "onset_of_direct_absorption_at_1_per_μm_eV": 3.11, "onset_above_band_gap_eV": 0.24, "onset_of_direct_absorption_at_10_per_μm_eV": 3.99, "direct_absorption_at_589_nm_per_μm": 0, "efficiency_of_an_ideal_solar_cell_0.5_μm_thick_by_direct_absorption_percent": 2.2}, "structure": {"cell": {"a": 19.707, "b": 3.573, "c": 6.043, "beta": 93.11}, "sites": [["Al", "4i", 0.1159, 0, 0.4247], ["Al", "4i", 0.3455, 0, 0.9915], ["Se", "4i", 0.2195, 0, 0.2323], ["S", "4i", 0.1094, 0, 0.7897], ["S", "4i", 0.4362, 0, 0.7384]], "relaxed_in": "r²SCAN+rVV10", "starting_structure": "a calculated one from the Alexandria database"}, "ground_state": {"method": "r²SCAN+rVV10", "program": "dft", "energy_above_hull_meV_per_atom": 50, "magnetic_order": "none"}, "notes_on_the_results": {"notes": ["Every transition is moved up by 0.37 eV, which makes the least direct gap 3.09 eV, as in HSE06. The band gap in HSE06 is 2.87 eV, and without phonons nothing is absorbed between the two.", "The transition across r²SCAN+rVV10's least direct gap, at a point near k = (0.53, 0, −0.31), is weak: its Kane energy 2|p|²/m is 0.39 eV, as a mean over polarisations. The first transition at that point whose mean Kane energy is 1 eV or more lies 1.67 eV higher.", "Some polarisation reaches 1 per μm at 3.09 eV, and at 3.87 eV all of them do, a spread of 0.78 eV. The first polarisation lies along b and the last along a, 90° apart. In between, the strongest absorption falls back to 0.85 per μm, at 3.40 eV.", "Up to 10 eV, the mean ε₂, smoothed by 0.1 eV, has a peak of 12 at 7.0 eV.", "Sunlight (AM1.5G) offers 2.6 mA/cm² above the band gap of 2.87 eV, of which a film 500 nm thick on a mirror, with no reflection at its front, absorbs 0.9 by direct transitions. With only the radiative loss of a perfect absorber with that gap, a film's efficiency would be 2.2%.", "The remaining notes are on the crystal's structure and ground state.", "Another structure of this formula, one from OQMD in space group I4_1md, lies 30 meV per atom below the crystal."]}, "run_times": {"this_property": ["HSE06 single point with band energies (10 atoms, 64 k-points, bands at 6 k-points): 15 s on 16 vCPUs (AMD EPYC).", "r²SCAN+rVV10 single point with independent-particle optics (10 atoms, 80 k-points, 40-point k-mesh for the optics, 75 bands, k·p interpolation between the k-points): 34 s on 4 vCPUs (AMD EPYC).", "r²SCAN+rVV10 single point with independent-particle optics (10 atoms, 80 k-points, 1 k-point for the optics, 20 empty bands): 20 s on 4 vCPUs (AMD EPYC).", "Together these used 7.6 vCPU-minutes."]}}